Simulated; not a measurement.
{"formula": "Rb2Se", "space_group": "Fm-3m", "property": "shifts of the vibrations at Γ with pressure", "method": {"name": "harmonic modes at Γ, from force constants by displacements in r²SCAN+rVV10, in cells with 2% less and more volume, with the shape and atoms relaxed", "program": "The DFT code, with our own scripts for the modes and their slopes", "known_error": "In our tests on 14 insulators without moments, half of 62 measured slopes, all under 10 cm⁻¹ per GPa, were met within 0.4, and nine in ten within 1.1."}, "notes": ["A Grüneisen parameter is −d ln ν/d ln V, and a slope is that times the frequency over the bulk modulus, both at zero pressure and 0 K.", "In our tests, two codes' Grüneisen parameters differed by up to 0.15 for lines above 170 cm⁻¹, and mostly by up to 0.4 for those from 90 to 150, and none under 90 was compared. For a line near 90 cm⁻¹ that pressure softens fast, they were −5.9 and −4.4.", "Polar modes are taken at their transverse frequencies.", "The remaining notes are on the crystal's structure and ground state.", "The gap in r²SCAN+rVV10 is typically 20 to 30% too narrow, by our tests."], "structure": {"cell": {"a": 7.98}, "sites": [["Rb", "8c", 0.25, 0.25, 0.25], ["Se", "4a", 0, 0, 0]], "relaxed_in": "r²SCAN+rVV10", "starting_structure": "a measured one from the Crystallography Open Database"}, "values": {"highest_mode_slope_cm-1_per_GPa": 12.4, "highest_mode_gruneisen_parameter": 1.9, "least_gruneisen_parameter_of_modes_from_50_cm-1": 1.4, "modes": [{"frequency_cm-1": 79, "symmetry": "T2g", "allowed_in": "Raman", "gruneisen_parameter": 1.4, "slope_cm-1_per_GPa": 6.6, "kinetic_energy_and_motion": "Rb 100%"}, {"frequency_cm-1": 106, "symmetry": "T1u", "allowed_in": "infrared", "gruneisen_parameter": 1.9, "slope_cm-1_per_GPa": 12.4, "kinetic_energy_and_motion": "Se 68%, Rb 32%; stretches Rb–Se"}], "bulk_modulus_GPa": 16}, "ground_state": {"method": "r²SCAN+rVV10", "program": "dft", "energy_above_hull_meV_per_atom": 0, "magnetic_order": "none"}, "notes_on_the_results": {"notes": ["A separate calculation of its harmonic spectrum, by frozen waves, found no imaginary mode at its own wavevectors."]}, "run_times": {"this_property": ["r²SCAN+rVV10 relaxation in a fixed cell, 3 runs (3 atoms, 7×7×7 k-mesh, 1 step): 6 to 7 s each on 4 vCPUs (AMD EPYC), summing to 20 s.", "r²SCAN+rVV10 finite-difference Γ-point phonons with their ground state, 3 runs (3 atoms, 5×5×5 k-mesh): 26 to 29 s each on 4 vCPUs (Intel Xeon), summing to 83 s.", "Together these used 6.9 vCPU-minutes."]}}